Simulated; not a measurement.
{"formula": "Ti2AlN", "space_group": "P6_3/mmc", "property": "relaxed structure and ground state", "method": {"name": "r²SCAN+D3", "program": "dft", "in_general": "The crystal is relaxed with density functional theory in a plane-wave PAW code, using r²SCAN+D3, with spin. That is r²SCAN, a meta-GGA functional, with the D3(BJ) correction for dispersion forces. DFT starts from a learned potential's guess (PET-MAD or PET-OMat) where that lies near the starting structure, and from the starting structure too where the guess goes far. A few collinear magnetic orders are tried wherever a moment survives, and the relaxation keeps the starting symmetry unless such an order lowers it. All this is at 0 K, for perfectly ordered crystals, without zero-point energy, spin–orbit coupling or a Hubbard U. D3 adds an attraction between pairs of atoms, whose strength goes by their elements and their numbers of neighbours. It is used with Becke–Johnson damping and without its three-body term. D4 has one, but its pair terms differ too, since they depend on charges and have other fitted numbers. In the binding between layers, chains or molecules, that difference outweighed the triples in about half of 38 crystals that we compared. For some elements the pairs' strength can change abruptly with the number of neighbours, which put steps of up to 75 meV per atom in the energies of their measured crystals as we scaled the cells. Such steps turned up with Cr, Mn, Fe, Co, Ni, Ge, Mo, Tc, Ru, Pd, In, Sn, W, Re, Tl and Pb, though seldom with some of them."}, "values": {"volume_Å3_per_atom": 12.85, "density_g_per_cm3": 4.42, "formation_energy_eV_per_atom": -1.319, "band_gap_eV": 0.0, "magnetic_order": "none"}, "structure": {"cell": {"a": 2.96, "c": 13.549}, "sites": [["Ti", "4f", "1/3", "2/3", 0.586], ["Al", "2c", "1/3", "2/3", 0.25], ["N", "2a", 0, 0, 0]], "relaxed_in": "r²SCAN+D3", "starting_structure": "a calculated one from the Materials Project", "before_relaxation": {"space_group": "P6_3/mmc", "cell": {"a": 2.98, "c": 13.624}, "sites": [["Ti", "4f", "1/3", "2/3", 0.5858], ["Al", "2c", "1/3", "2/3", 0.25], ["N", "2a", 0, 0, 0]]}}, "notes_on_the_results": {"notes": ["Relaxed Ti₂AlN: space group P6_3/mmc, 8 atoms in the primitive cell, 12.85 Å³ per atom, 4.42 g/cm³", "Neighbours: Ti has 3 N at 2.07 Å, 3 Al at 2.80 Å and 9 Ti (3 at 2.89 and 6 at 2.96 Å). Al has 6 Ti at 2.80 Å and 6 Al at 2.96 Å [anticuboctahedron]. N has 6 Ti at 2.07 Å [NTi₆ octahedron].", "Formation energy: −1.319 eV per atom, from ω-Ti (space group P6/mmm; r²SCAN+D3 puts this form 22 meV per atom lower than hcp Ti), fcc Al (space group Fm-3m) and N₂ molecules.", "Magnetism: no moments. No lower state came from starting with parallel spins.", "Band gap (r²SCAN+D3): none, so it is a metal. The density of states at the Fermi level, averaged over about 0.1 eV, is 0.45 per eV per atom."]}, "run_times": {"this_calculation": ["r²SCAN+D3 single point, 5 runs (8 atoms): from 8 s (432 k-points, light settings) to 15 s (128 k-points, spin-polarised) on 4 vCPUs (Intel Xeon), summing to 58 s.", "r²SCAN+D3 relaxation (8 atoms, 441 k-points, 6 steps): 17 s on 4 vCPUs (Intel Xeon).", "r²SCAN+D3 relaxation (8 atoms, 1,156 k-points, 4 steps): 9 s on 16 vCPUs (Intel Xeon).", "r²SCAN+D3 single point with band energies (8 atoms, 507 k-points, bands at 174 k-points): 17 s on 4 vCPUs (Intel Xeon).", "s-dftd3, D3 dispersion energies at several volumes (8 atoms): 1 s on 4 vCPUs (AMD EPYC).", "Together these used 8.6 vCPU-minutes."]}}